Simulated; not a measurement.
{"formula": "La7SiBi2N2", "space_group": "I4/mmm", "property": "plasma frequency and Fermi velocity", "method": {"name": "r²SCAN+rVV10", "program": "The DFT code and BoltzTraP2 26.3.1", "known_error": "In our tests on 28 metals, its plasma frequencies missed the measured ones by 13% in the median and were mostly too high, most of all in the magnets Fe and FeSn, at 1.7 and 2.6 times the measured."}, "notes": ["BoltzTraP2 interpolated the bands from 198 irreducible k-points. The sums over the Fermi surface are at 300 K, without spin–orbit coupling. The plasma frequency is Drude's, unscreened. All electrons are taken to have one mean free path λ, which isn't calculated. Correlations that make electrons heavier are left out."], "structure": {"cell": {"a": 4.989, "c": 26.709}, "sites": [["La", "2a", 0, 0, 0], ["La", "4e", 0, 0, 0.1906], ["La", "8g", 0, 0.5, 0.0863], ["Si", "2b", 0, 0, 0.5], ["Bi", "4e", 0, 0, 0.3188], ["N", "4e", 0, 0, 0.1001]], "relaxed_in": "r²SCAN+rVV10", "starting_structure": "a calculated one from the Alexandria database"}, "values": {"plasma_frequency_eV": 3.15, "rms_fermi_velocity_1e5_m_per_s": 3.74, "resistivity_times_mean_free_path_1e-16_ohm_m2": 19.9, "lowest_plasma_frequency_eV": 1.45, "highest_plasma_frequency_eV": 3.72, "resistivity_times_mean_free_path_along_best_axis_1e-16_ohm_m2": 14.5, "resistivity_times_mean_free_path_along_worst_axis_1e-16_ohm_m2": 80.2}, "ground_state": {"method": "r²SCAN+rVV10", "program": "dft", "energy_above_hull_meV_per_atom": 30, "magnetic_order": "none"}, "notes_on_the_results": {"notes": ["The plasma frequency is 3.72 eV in the ab plane and 1.45 along c, with a root mean square of 3.15. On their own k-mesh, these sums have 0.75 states per eV and atom at the Fermi level.", "The resistivity times λ is 14.5 × 10⁻¹⁶ Ω m² in the ab plane and 80.2 along c, with a harmonic mean of 19.9."]}, "run_times": {"this_property": ["r²SCAN+rVV10 single point with band energies, 5 runs (12 atoms, 128 k-points): from 12 s (bands at 35 k-points) to 53 s (bands at 320 k-points) on 16 vCPUs, summing to 2.5 min.", "BoltzTraP2, band interpolation and Boltzmann transport, 3 runs (12 atoms, 8 bands): from 2 s (35 irreducible k-points) to 2 s (198 irreducible k-points) on 4 vCPUs (AMD EPYC), summing to 6 s.", "Together these used 40 vCPU-minutes."]}}